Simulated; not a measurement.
{"formula": "YAlSe3", "space_group": "Pm", "property": "surface energy and band edges", "of": {"face": "(1 0 0)", "terminations": ["Se, with Se at 0.90 Å and Al at 1.04 Å beneath it as cut", "Al, with Se at 0.45 Å beneath it as cut"]}, "method": {"name": "r²SCAN+rVV10 on a slab", "program": "dft"}, "notes": ["The cut breaks 2.5 Al–Se (2.42 Å) bonds per nm², for the two new faces together.", "The slab's two sides differ, so its energy and stress are their means, and any pair of numbers is in the order of the terminations.", "The slab is bare and stoichiometric. A learned potential (PET-OMat) chose its cut.", "The remaining notes are on the crystal's structure and ground state.", "The gap in r²SCAN+rVV10 is typically 20 to 30% too narrow, by our tests."], "caution": "Some of these results are doubtful; see the notes after them.", "values": {"mean_surface_energy_J_per_m2": null, "ionisation_energy_eV": null, "electron_affinity_eV": null}, "structure": {"cell": {"a": 7.256, "b": 3.887, "c": 10.224, "beta": 105.87}, "sites": [["Y", "1a", 0, 0, 0], ["Y", "1a", 0.0009, 0, 0.3758], ["Al", "1b", 0.2121, 0.5, 0.6527], ["Al", "1b", 0.5685, 0.5, 0.0159], ["Se", "1a", 0.3619, 0, 0.5849], ["Se", "1a", 0.6326, 0, 0.1611], ["Se", "1b", 0.127, 0.5, 0.2147], ["Se", "1b", 0.2325, 0.5, 0.8936], ["Se", "1b", 0.7407, 0.5, 0.8547], ["Se", "1b", 0.8812, 0.5, 0.5307]], "relaxed_in": "r²SCAN+rVV10", "starting_structure": "a calculated one from the Alexandria database", "slab": {"atoms": 30, "thickness_A": 20.9, "surface_cell": {"a": 3.89, "b": 10.22, "gamma": 90.0}}}, "ground_state": {"method": "r²SCAN+rVV10", "program": "dft", "energy_above_hull_meV_per_atom": 25, "magnetic_order": "none"}, "notes_on_the_results": {"notes": ["As cut, the slab has an electric field inside, from a polar cut or from charge that passes between its sides, and it wasn't relaxed. Another termination of this face needn't have one. Such a field tilts a slab's levels, and makes its energy depend on its thickness. So its figures are unreliable, and none is given as a value."], "on_the_method": {"known_error": "None applies, since it gives no value."}}, "run_times": {"this_property": ["The learned potential PET-OMat, first guess at the structure, which DFT may not use (10 atoms): 11 s on 4 vCPUs (AMD EPYC).", "The learned potential PET-OMat, screening and relaxations of candidate slabs, 5 runs (at most 128 atoms): from 45 s (1 face) to 5.4 min (13 faces) on 16 vCPUs, summing to 10 min.", "r²SCAN+rVV10 single point, 28 runs: from 10 s (20 atoms, 36 k-points) to 4.6 min (100 atoms, 28 k-points, cell with vacuum) on 16 vCPUs (AMD EPYC), summing to 35 min.", "r²SCAN+rVV10 single point, 7 runs: from 15 s (10 atoms, 48 k-points) to 32 s (10 atoms, 128 k-points) on 4 vCPUs (AMD EPYC), summing to 2.3 min.", "r²SCAN+rVV10 single point (10 atoms, 756 k-points): 58 s on 16 vCPUs (Intel Xeon).", "r²SCAN+rVV10 single point, 2 runs: 4 s (10 atoms, 840 k-points) and 5 s (30 atoms, 42 k-points, cell with vacuum) on one H100 GPU.", "r²SCAN+rVV10 relaxation in a fixed cell, 2 runs (30 atoms, cell with vacuum): 38 s (5 k-points, 8 steps) and 60 s (20 k-points, 4 steps) on 16 vCPUs (AMD EPYC).", "r²SCAN+rVV10 relaxation in a fixed cell, 5 runs (cell with vacuum): from 70 s (30 atoms, 10 k-points, 8 steps) to 4.3 min (100 atoms, 6 k-points, 8 steps) on 16 vCPUs (AMD EPYC), summing to 12 min.", "r²SCAN+rVV10 single point with band energies, 3 runs (cell with vacuum): from 2.2 min (50 atoms, 16 k-points, bands at 21 k-points) to 5.1 min (100 atoms, 6 k-points, bands at 14 k-points) on 16 vCPUs (AMD EPYC), summing to 9.8 min.", "r²SCAN+rVV10 single point with band energies, 2 runs (10 atoms, bands at 1 k-point): 12 s (30 k-points) and 14 s (36 k-points) on 4 vCPUs (AMD EPYC).", "HSE06 single point with band energies (10 atoms, 36 k-points, bands at 3 k-points): 22 s on 16 vCPUs (AMD EPYC).", "HSE06 single point, 3 runs (cell with vacuum): from 2.1 min (60 atoms, 2 k-points) to 5.0 min (30 atoms, 12 k-points) on 16 vCPUs (AMD EPYC), summing to 9.3 min.", "Together these used 21 vCPU-hours and 9 s of an H100.", "These runs were for 7 cuts of its faces together."]}}